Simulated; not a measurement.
{"formula": "Ag2SbTe2", "space_group": "Pm", "property": "relaxed structure and formation energy", "method": {"name": "r²SCAN+rVV10", "program": "dft"}, "notes": ["A learned potential took the relaxation's first steps, and DFT finished it. No distortion of lower symmetry was looked for, except any that an order of spins or orbitals brings, so the crystal may be unstable against one.", "The values with spin–orbit coupling rest on a further run, with no atom moved. All the others leave it out.", "The hull is built from a list of measured and predicted phases of these elements, in the same method. Most of those were relaxed by a learned potential and then loosely by DFT, which in a few left the potential's cell as it was.", "In our tests the cohesive energies of 22 transition metals missed by 0.4 eV per atom on average, and a compound carries its elements' errors in proportion.", "The states at the Fermi level are averaged over about 0.1 eV.", "A label such as Ag1 counts that element's sites, in the structure's order.", "The formation energy is relative to fcc Ag, rhombohedral Sb and trigonal Te.", "Our list of phases has no other structure of this formula, so none was compared."], "values": {"formation_energy_eV_per_atom": 0.04, "energy_above_hull_meV_per_atom": 132, "cohesive_energy_eV_per_atom": 2.79, "band_gap_eV": 0.0, "states_at_fermi_level_per_eV_per_atom": 0.25, "unenhanced_sommerfeld_coefficient_mJ_per_K2_per_mol_of_atoms": 0.58, "density_g_per_cm3": 6.91, "volume_Å3_per_atom": 28.47, "magnetic_order": "none", "formation_energy_with_spin_orbit_eV_per_atom": 0.045, "band_gap_with_spin_orbit_eV": 0.0, "states_at_fermi_level_with_spin_orbit_per_eV_per_atom": 0.25, "dimensions_of_bonding": 3, "is_polar": true, "nearest_neighbours_Å": {"Ag–Sb": 2.78, "Ag–Te": 2.79}, "neighbours": {"Ag1": "2 Sb at 2.78 and 3.22 Å, 4 Te (1 at 2.83, 1 at 2.87 and 2 at 3.26 Å) and 2 Ag at 2.92 Å", "Ag2": "3 Te at 2.79 Å and 2 Ag at 2.92 Å [AgTe₃, with angles of 116 and 123°]", "Sb": "2 Ag at 2.78 and 3.22 Å and 3 Te at 2.95 Å [SbTe₃, with angles of 102 and 112°]", "Te1": "4 Ag (2 at 2.79, 1 at 2.83 and 1 at 2.87 Å) and 1 Sb at 2.95 Å", "Te2": "3 Ag (1 at 2.79 and 2 at 3.26 Å) and 2 Sb at 2.95 Å"}, "lowest_mixture_of_other_formulas": [{"formula": "Ag2Te", "space_group": "P2_1/c", "share_of_atoms": 0.6, "formation_energy_eV_per_atom": -0.081, "structure_is_from": "the Materials Project"}, {"formula": "Sb8Te9", "space_group": "R-3m", "share_of_atoms": 0.378, "formation_energy_eV_per_atom": -0.115}, {"formula": "Sb", "share_of_atoms": 0.022}], "energy_above_that_mixture_meV_per_atom": 132}, "structure": {"cell": {"a": 4.376, "b": 4.905, "c": 6.769, "beta": 101.59}, "sites": [["Ag", "1a", 0, 0, 0], ["Ag", "1b", 0.3549, 0.5, 0.1138], ["Sb", "1a", 0.474, 0, 0.6921], ["Te", "1a", 0.5803, 0, 0.276], ["Te", "1b", 0.1019, 0.5, 0.7018]], "relaxed_in": "r²SCAN+rVV10", "before_relaxation": {"source": "a calculated one from the Alexandria database", "space_group": "Pm", "cell": {"a": 4.454, "b": 4.923, "c": 6.944, "beta": 101.31}, "sites": [["Ag", "1a", 0, 0, 0], ["Ag", "1b", 0.3688, 0.5, 0.1075], ["Sb", "1a", 0.4857, 0, 0.6877], ["Te", "1a", 0.5794, 0, 0.2713], ["Te", "1b", 0.113, 0.5, 0.7061]]}}, "notes_on_the_results": {"notes": ["Through its 4 Te, Ag1 shares edges with 2 Ag and 1 Sb, and corners with 6 Ag (Ag–Te–Ag 88 to 100°) and 4 Sb. Through its 3 Te, Ag2 shares edges with 2 Ag, and corners with 4 Ag (Ag–Te–Ag 88 to 123°) and 4 Sb. Through its 3 Te, Sb shares an edge with 1 Ag, and corners with 8 Ag and 2 Sb (Sb–Te–Sb 112°).", "No lower state came from starting with parallel or opposed spins."], "on_the_method": {"known_error": "On compounds with a large volume per atom in our tests, it missed measured formation enthalpies by 0.06 eV per atom and volumes by 1.7% on average. Its competing phases and elements may have used any of our builds. Put on one zero, their energies agreed within 0.13 meV per atom in nine of ten, but about one magnetic run in fifty ended in another state."}}, "run_times": {"relaxation_and_ground_state": ["The learned potential PET-MAD, first guess at the structure, which DFT may not use (5 atoms): 11 s on 4 vCPUs (Intel Xeon).", "r²SCAN+rVV10 single point, 8 runs (5 atoms): from 6 s (240 k-points, light settings) to 25 s (216 k-points, spin-polarised, light settings) on 4 vCPUs, summing to 2.1 min.", "r²SCAN+rVV10 single point, 5 runs: from 6 s (5 atoms, 616 k-points) to 23 s (10 atoms, 120 k-points, spin-polarised, light settings) on 16 vCPUs, summing to 76 s.", "r²SCAN+rVV10 relaxation (5 atoms, 270 k-points, 7 steps): 16 s on 16 vCPUs (Intel Xeon).", "r²SCAN+rVV10 single point with band energies (5 atoms, 324 k-points, bands at 434 k-points): 20 s on 16 vCPUs (Intel Xeon).", "r²SCAN+rVV10 single point with density of states (5 atoms, 126 k-points, 1,008-point k-mesh for the density of states): 12 s on 16 vCPUs (Intel Xeon).", "r²SCAN+rVV10+SOC single point with density of states (5 atoms, 126 k-points, 1,008-point k-mesh for the density of states): 38 s on 16 vCPUs (AMD EPYC).", "Together these used 52 vCPU-minutes."]}}